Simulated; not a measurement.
{"formula": "NbCr2P", "space_group": "Cmcm", "property": "plasma frequency and Fermi velocity", "method": {"name": "r²SCAN", "program": "The DFT code and BoltzTraP2 26.3.1", "known_error": "In our tests on 28 metals, its plasma frequencies missed the measured ones by 13% in the median and were mostly too high, most of all in the magnets Fe and FeSn, at 1.7 and 2.6 times the measured."}, "notes": ["BoltzTraP2 interpolated the bands from 2208 irreducible k-points. The sums over the Fermi surface are at 300 K, without spin–orbit coupling. The plasma frequency is Drude's, unscreened. All electrons are taken to have one mean free path λ, which isn't calculated. Correlations that make electrons heavier are left out.", "These are the figures of the magnetic order that is given, and can change much with that order.", "The remaining notes are on the crystal's structure and ground state.", "r²SCAN puts the magnetic metals Cr, Fe and Co too low in energy beside many of their compounds, so one that has been made can seem unstable, most of all where that element is among its competing phases.", "r²SCAN can give a metal moments that are too large, or that the real one lacks, and can choose the wrong order."], "values": {"plasma_frequency_eV": 2.28, "rms_fermi_velocity_1e5_m_per_s": 2.23, "resistivity_times_mean_free_path_1e-16_ohm_m2": 22.5, "lowest_plasma_frequency_eV": 1.85, "highest_plasma_frequency_eV": 2.78, "resistivity_times_mean_free_path_along_best_axis_1e-16_ohm_m2": 15.8, "resistivity_times_mean_free_path_along_worst_axis_1e-16_ohm_m2": 33.1}, "structure": {"cell": {"a": 3.525, "b": 9.002, "c": 6.99}, "sites": [["Nb", "4c", 0, 0.0539, 0.25], ["Cr", "8f", 0, 0.3585, 0.0557], ["P", "4c", 0, 0.7643, 0.25]], "relaxed_in": "r²SCAN", "starting_structure": "a calculated one from the Alexandria database"}, "ground_state": {"method": "r²SCAN", "program": "dft", "energy_above_hull_meV_per_atom": 162, "magnetic_order": "antiferromagnetic"}, "notes_on_the_results": {"notes": ["The plasma frequency is 2.78 eV along b, 2.10 along a and 1.85 along c, with a root mean square of 2.28. On their own k-mesh, these sums have 0.55 states per eV and atom at the Fermi level.", "The resistivity times λ is 15.8 × 10⁻¹⁶ Ω m² along b, 25.1 along a and 33.1 along c, with a harmonic mean of 22.5."]}, "run_times": {"this_property": ["r²SCAN single point with band energies, 9 runs (8 atoms, 800 k-points, spin-polarised): from 28 s (bands at 315 k-points) to 1.9 min (bands at 736 k-points) on 16 vCPUs, summing to 7.1 min.", "BoltzTraP2, band interpolation and Boltzmann transport, 4 runs (8 atoms, 8 bands): from 4 s (315 irreducible k-points) to 19 s (2,208 irreducible k-points) on 4 vCPUs (AMD EPYC), summing to 36 s.", "Together these used 1.9 vCPU-hours."]}}